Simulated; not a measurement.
{"material": "amorphous SiO₂/largely crystalline HfO₂ with an oxide layer of 75% B and 25% Hg", "family": "dipole layers between amorphous silica and largely crystalline hafnia", "design": {"dopant": "Hg", "codopant": "B", "share": 75}, "added_cations_1e14_per_cm2": {"B": 5.44, "Hg": 1.81}, "method": "Learned potentials made this structure. NEP89 quenched the two films, and PET-MAD relaxed them, and then, with every mass set to 25 u, melted the middle of the stack at 5000 K, held it at 3200 K for 4.5 ps, cooled it to 1400 K in 9 ps and then to 100 K, and relaxed it. r²SCAN at 500 eV (PAW, Γ point, dipole correction) then relaxed it for up to 12 steps, towards 0.12 eV/Å. Atoms tagged 0 stayed where the potentials put them, and those tagged 2 moved as one body. The undoped stacks' and crystalline oxides' values were calculated beforehand in the DFT code, with the same PAW files. A threshold shift is the vacuum step of a blank, which is the same stack with a layer of HfO₂, less this stack's.", "check_against_measurements": "This method missed its check: for six elements, differences between mean shifts were 0.32 V off, where 0.25 was allowed and predicting no change gives 0.44. That supports a large change's direction, and not its size. The other quantities are unchecked. No measured shift was compared for B. No measured shift was compared for Hg.", "limits": "There is no silicon channel, gate metal or fixed charge, and the layer was put at the interface by hand. The potentials have no explicit long-range electrostatics. PET-MAD's energies favour large dipoles more than r²SCAN's do, so it probably exaggerates differences between layers. The slab's free faces can set its gap. The melt's height is fixed by an assumed volume for each oxide, which the added thickness mostly repeats.", "note": "This is one small glass. Its step scatters from glass to glass by 0.6 to 1.2 V, depending on the layer, so only the mean of many is a prediction. A state's shares are as the DFT code divides it among the atoms, and another division would give other shares.", "zero_of_the_shifts": "The blank only adds HfO₂ to HfO₂, which should shift nothing, yet its vacuum step lies 0.26 ± 0.05 V from that of the stack with no layer, for an unknown cause. So the zero of these shifts is unsure by about that much, and those from the blank were mostly more negative than the measured ones.", "threshold_shift_of_all_cells_V": {"mean": -0.563, "standard_error": 0.1, "cells": 96, "mean_from_the_stack_with_no_layer": -0.303}, "r2SCAN": {"vacuum_step_hafnia_less_silica_eV": -1.59, "slab_gap_eV": 3.722, "highest_filled_state_shares": {"O": 0.96, "Si": 0.0, "Hf": 0.04, "Hg": 0.0, "B": 0.0}, "lowest_empty_state_shares": {"O": 0.49, "Si": 0.03, "Hf": 0.06, "Hg": 0.4, "B": 0.02}, "threshold_shift_V": -0.032, "largest_force_left_eV_per_angstrom": 0.114, "dopants": {"B": {"effective_coordination_number": 2.98, "oxygen_bond_angstrom": 1.369, "share_of_its_oxygens_on_Si": 0.27, "share_of_its_oxygens_on_Hf": 0.53}, "Hg": {"effective_coordination_number": 2.04, "oxygen_bond_angstrom": 2.04, "share_of_its_oxygens_on_Si": 0.5, "share_of_its_oxygens_on_Hf": 0.5}}, "Si_O_Si_bridges": 44, "oxygens_on_one_Si": 8, "O_O_bonds": 0}, "structure_from_the_learned_potentials": {"cell_angstrom": [10.5, 10.5, 29.0], "elements": "O Si O Si O O O Si Si Si Si O O O O O O O Si O O O O O O O O Si Si O O O Si Si Si Si O O O O O Si O Si Si O O Si O O O Si Si Si O O Si O O O O O O O O O O Si Si O O Si O O O O Hf O Hf O Hf O O O O O O O Hf O O O O Hf O Hf Hf Hf Hf Hf O O O O O O O O Hf Hf O O O O O O O O Hf Hf O O Hf O Hf O O Hf O Hf O Hf O O Hf O Hf O Hf Hf O Hf O O O O Hg Hg B B O O O O O O O O B B B O B", "tags": "1110001101110111100011001101110100101100111100011110000000010000010000011221121111111212211212212211222212111121112221121222222221121121221211221111111111111111111", "positions_angstrom": [[7.217, 6.353, 12.77], [3.566, 1.784, 12.411], [6.726, 2.558, 10.215], [8.991, 2.382, 6.549], [5.299, 9.043, 7.448], [9.316, 6.219, 5.463], [3.188, 0.436, 13.176], [9.113, 0.735, 11.897], [4.609, 7.704, 8.031], [0.943, 5.53, 10.331], [6.244, 2.863, 11.746], [2.903, 1.812, 10.901], [9.418, 9.768, 7.81], [9.557, 1.932, 12.938], [7.193, 5.64, 10.205], [2.188, 6.695, 10.247], [4.238, 5.268, 9.72], [3.86, 3.095, 8.336], [1.38, 1.75, 6.908], [6.755, 5.609, 5.456], [3.316, 3.155, 13.285], [4.46, 7.886, 9.602], [10.026, 8.776, 5.462], [5.055, 3.831, 6.197], [5.64, 4.342, 11.802], [8.732, 1.05, 10.316], [8.08, 2.36, 7.903], [3.825, 6.67, 10.446], [0.528, 6.967, 12.752], [1.272, 8.266, 12.12], [10.437, 7.407, 7.661], [7.907, 10.329, 12.504], [5.292, 5.45, 6.129], [2.692, 6.386, 6.48], [2.627, 0.838, 9.617], [8.342, 5.941, 9.089], [4.879, 6.697, 11.691], [9.924, 5.644, 9.692], [0.071, 2.704, 6.821], [8.96, 0.892, 5.844], [1.779, 4.241, 9.788], [8.608, 2.827, 13.906], [0.728, 5.584, 11.942], [0.771, 9.354, 11.046], [9.948, 10.167, 6.312], [8.339, 5.241, 7.648], [8.464, 3.611, 5.63], [7.559, 1.536, 9.253], [0.028, 10.469, 11.903], [8.153, 2.125, 15.306], [5.173, 1.741, 12.158], [4.161, 2.634, 6.814], [5.199, 0.071, 7.963], [8.218, 5.172, 6.029], [0.951, 0.298, 6.31], [2.693, 2.35, 6.142], [10.4, 7.28, 6.03], [2.547, 5.174, 7.573], [3.906, 0.121, 8.941], [10.243, 8.593, 10.085], [8.208, 7.57, 8.93], [5.4, 6.366, 7.496], [3.919, 6.022, 5.446], [6.625, 0.3, 8.671], [1.715, 1.569, 8.471], [1.903, 10.007, 10.162], [4.995, 1.237, 6.837], [9.597, 8.398, 8.66], [3.162, 4.442, 8.901], [3.12, 7.67, 7.374], [1.366, 6.71, 5.628], [6.272, 5.801, 11.582], [8.173, 2.377, 18.621], [1.776, 9.6, 23.55], [1.777, 6.102, 23.554], [0.476, 6.379, 16.19], [3.88, 4.185, 19.362], [1.775, 2.6, 23.55], [6.522, 9.388, 18.16], [0.018, 6.029, 19.928], [4.181, 0.97, 19.448], [2.78, 5.918, 19.602], [2.938, 2.453, 19.149], [5.309, 6.079, 19.85], [5.624, 0.766, 18.04], [4.182, 4.353, 21.541], [9.433, 7.233, 12.844], [9.431, 4.358, 21.539], [2.927, 7.851, 23.126], [5.389, 9.463, 19.903], [0.218, 9.722, 19.885], [9.435, 7.85, 21.541], [2.046, 0.501, 16.95], [2.924, 0.851, 23.123], [6.702, 0.853, 21.737], [1.21, 6.073, 18.231], [0.341, 9.6, 22.021], [5.592, 6.102, 22.025], [3.89, 7.78, 19.401], [9.06, 7.718, 19.458], [9.428, 0.857, 21.538], [1.456, 4.353, 21.736], [9.468, 9.604, 23.489], [9.466, 2.605, 23.49], [7.542, 4.783, 17.034], [9.469, 6.102, 23.496], [4.883, 4.776, 17.543], [10.46, 7.85, 18.139], [1.35, 9.388, 18.084], [9.158, 4.183, 19.389], [6.706, 4.354, 21.735], [10.053, 4.796, 17.769], [7.725, 7.688, 17.865], [1.143, 8.66, 15.768], [4.178, 0.852, 21.54], [7.028, 6.102, 23.553], [4.218, 9.603, 23.498], [10.401, 2.61, 19.932], [7.039, 1.925, 16.971], [8.173, 0.853, 23.122], [2.204, 3.206, 15.337], [4.218, 6.1, 23.494], [8.178, 7.851, 23.125], [1.461, 7.852, 21.734], [2.924, 4.35, 23.124], [7.025, 2.604, 23.552], [6.708, 7.851, 21.736], [5.588, 2.603, 22.024], [7.027, 9.601, 23.551], [9.436, 0.843, 19.453], [10.357, 0.524, 17.658], [5.589, 9.601, 22.025], [8.13, 9.717, 19.371], [7.97, 5.87, 19.58], [0.339, 2.603, 22.021], [5.464, 2.849, 16.321], [8.176, 4.353, 23.124], [1.453, 0.852, 21.734], [9.126, 5.358, 15.957], [0.341, 6.103, 22.025], [5.324, 2.714, 19.943], [6.478, 6.096, 18.168], [4.183, 7.858, 21.543], [4.215, 2.602, 23.493], [2.471, 7.695, 17.903], [2.242, 4.441, 17.448], [2.094, 9.923, 14.458], [7.635, 10.177, 14.469], [0.987, 7.343, 15.379], [8.299, 6.775, 13.488], [7.338, 2.969, 12.926], [7.257, 10.368, 16.457], [2.943, 9.737, 19.305], [8.28, 6.791, 14.855], [0.8, 2.59, 17.028], [4.196, 4.442, 15.189], [9.32, 4.193, 14.398], [1.322, 6.884, 14.143], [0.937, 1.261, 17.149], [1.8, 3.452, 16.625], [4.845, 4.046, 16.336], [5.226, 7.807, 17.858], [3.264, 3.612, 14.573]]}, "structure_after_r2SCAN": {"cell_angstrom": [10.5, 10.5, 29.0], "elements": "O Si O Si O O O Si Si Si Si O O O O O O O Si O O O O O O O O Si Si O O O Si Si Si Si O O O O O Si O Si Si O O Si O O O Si Si Si O O Si O O O O O O O O O O Si Si O O Si O O O O Hf O Hf O Hf O O O O O O O Hf O O O O Hf O Hf Hf Hf Hf Hf O O O O O O O O Hf Hf O O O O O O O O Hf Hf O O Hf O Hf O O Hf O Hf O Hf O O Hf O Hf O Hf Hf O Hf O O O O Hg Hg B B O O O O O O O O B B B O B", "tags": "1110001101110111100011001101110100101100111100011110000000010000010000011221121111111212211212212211222212111121112221121222222221121121221211221111111111111111111", "positions_angstrom": [[7.234, 6.3, 12.65], [3.354, 1.6, 12.387], [6.606, 2.51, 10.161], [8.991, 2.382, 6.549], [5.299, 9.043, 7.448], [9.316, 6.219, 5.463], [3.04, 0.256, 13.212], [9.091, 0.595, 11.878], [4.609, 7.704, 8.031], [0.931, 5.492, 10.311], [6.072, 2.747, 11.681], [2.676, 1.638, 10.906], [9.418, 9.768, 7.81], [9.424, 1.7, 13.048], [7.152, 5.583, 10.143], [2.175, 6.668, 10.272], [4.239, 5.268, 9.711], [3.86, 3.095, 8.336], [1.38, 1.75, 6.908], [6.755, 5.609, 5.456], [3.01, 2.975, 13.196], [4.444, 7.874, 9.603], [10.026, 8.776, 5.462], [5.055, 3.831, 6.197], [5.617, 4.279, 11.813], [8.667, 1.042, 10.341], [8.08, 2.36, 7.903], [3.813, 6.659, 10.447], [0.516, 6.876, 12.744], [1.229, 8.22, 12.152], [10.437, 7.407, 7.661], [7.999, 10.014, 12.416], [5.292, 5.45, 6.129], [2.692, 6.386, 6.48], [2.56, 0.725, 9.577], [8.342, 5.941, 9.089], [4.866, 6.65, 11.688], [9.915, 5.622, 9.677], [0.071, 2.704, 6.821], [8.96, 0.892, 5.844], [1.784, 4.216, 9.778], [8.347, 2.542, 13.92], [0.683, 5.509, 11.912], [0.775, 9.279, 11.016], [9.948, 10.167, 6.312], [8.339, 5.241, 7.648], [8.464, 3.611, 5.63], [7.533, 1.535, 9.245], [0.089, 10.495, 11.782], [7.809, 1.778, 15.249], [4.946, 1.664, 12.057], [4.161, 2.634, 6.814], [5.199, 0.071, 7.963], [8.218, 5.172, 6.029], [0.951, 0.298, 6.31], [2.693, 2.35, 6.142], [10.4, 7.28, 6.03], [2.547, 5.174, 7.573], [3.906, 0.121, 8.941], [10.202, 8.516, 10.113], [8.208, 7.57, 8.93], [5.4, 6.366, 7.496], [3.919, 6.022, 5.446], [6.625, 0.3, 8.671], [1.715, 1.569, 8.471], [1.887, 9.82, 10.024], [4.995, 1.237, 6.837], [9.597, 8.398, 8.66], [3.162, 4.442, 8.901], [3.12, 7.67, 7.374], [1.366, 6.71, 5.628], [6.243, 5.73, 11.523], [7.688, 1.923, 18.438], [1.252, 9.065, 23.385], [1.253, 5.568, 23.39], [0.208, 6.014, 16.001], [3.371, 3.664, 19.234], [1.25, 2.065, 23.386], [6.036, 8.905, 17.949], [-0.459, 5.51, 19.761], [3.668, 0.457, 19.266], [2.301, 5.42, 19.47], [2.41, 1.942, 19.058], [4.824, 5.589, 19.713], [5.11, 0.263, 17.822], [3.657, 3.818, 21.376], [9.441, 7.175, 12.907], [8.907, 3.823, 21.375], [2.403, 7.316, 22.961], [4.91, 8.949, 19.714], [-0.345, 9.164, 19.722], [8.91, 7.315, 21.376], [1.686, 0.088, 16.948], [2.399, 0.316, 22.958], [6.178, 0.318, 21.572], [0.779, 5.59, 18.077], [-0.183, 9.066, 21.856], [5.068, 5.567, 21.86], [3.436, 7.271, 19.252], [8.602, 7.268, 19.283], [8.904, 0.322, 21.373], [0.932, 3.818, 21.571], [8.943, 9.07, 23.324], [8.941, 2.07, 23.326], [7.044, 4.483, 16.733], [8.945, 5.567, 23.332], [4.469, 4.218, 17.496], [9.988, 7.348, 17.954], [0.89, 8.906, 17.958], [8.725, 3.716, 19.22], [6.182, 3.819, 21.57], [9.592, 4.376, 17.578], [7.271, 7.215, 17.705], [0.843, 8.371, 15.712], [3.653, 0.317, 21.376], [6.504, 5.567, 23.389], [3.694, 9.068, 23.334], [9.906, 2.096, 19.765], [6.555, 1.459, 16.796], [7.649, 0.318, 22.958], [1.802, 2.819, 15.187], [3.694, 5.565, 23.329], [7.653, 7.316, 22.96], [0.937, 7.317, 21.57], [2.4, 3.815, 22.96], [6.501, 2.069, 23.387], [6.184, 7.316, 21.572], [5.064, 2.068, 21.86], [6.503, 9.066, 23.386], [8.924, 0.353, 19.284], [9.949, 0.064, 17.54], [5.065, 9.066, 21.861], [7.616, 9.254, 19.174], [7.501, 5.364, 19.401], [-0.186, 2.068, 21.857], [5.005, 2.396, 16.086], [7.651, 3.818, 22.959], [0.928, 0.317, 21.569], [8.706, 5.17, 15.872], [-0.184, 5.568, 21.86], [4.818, 2.169, 19.772], [6.008, 5.625, 18.024], [3.659, 7.323, 21.379], [3.691, 2.067, 23.328], [2.017, 7.211, 17.777], [1.804, 3.934, 17.353], [1.887, 9.717, 14.468], [7.535, 9.817, 14.346], [0.793, 7.038, 15.314], [8.252, 6.72, 13.441], [7.167, 2.638, 12.845], [6.845, 9.935, 16.272], [2.44, 9.216, 19.221], [8.104, 6.736, 14.794], [0.355, 2.121, 16.826], [3.749, 4.154, 15.178], [8.949, 3.966, 14.385], [1.342, 6.697, 14.112], [0.537, 0.815, 17.061], [1.362, 2.994, 16.472], [4.421, 3.603, 16.236], [4.756, 7.306, 17.68], [2.868, 3.334, 14.493]]}, "run_times": ["melt and quench of 2 cells with the learned potential PET-MAD, 64 runs (163 atoms): 2,008 to 6,392 s each on 4 vCPUs (AMD EPYC, Intel Xeon).", "r²SCAN relaxation, 120 runs (163 atoms): 135 to 1,587 s each on 16 vCPUs (AMD EPYC, Intel Xeon).", "HSE06 single point, 3 runs (163 atoms): 745 to 1,022 s each on 16 vCPUs (Intel Xeon)."]}